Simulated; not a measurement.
{"material": "amorphous ZrO₂", "defect": "Yb in place of Zr", "method": "These results are calculated by density functional theory, in the hybrid HSE06 unless a key names another functional. The film is modelled by 6 periodic cells, with no surface, which were chosen from 12 for a low energy and a wide gap. First the learned potential PET-MAD-S 1.6 quenched them from the melt at about 70 K/ps, with springs to keep hot anions from pairing. r²SCAN then aged each by keeping whichever of over 100 local disturbances lowered it, and r²SCAN+rVV10 relaxed it to zero stress. Plain r²SCAN then relaxed its atoms once more. Each site is a random Zr atom of a cell. The film only relaxes about the defect, and isn't melted or annealed with it, so an impurity that was there during growth may be bonded otherwise. Our plane-wave PAW DFT code relaxed each charge at fixed volume and spin, first in r²SCAN (500 eV) from distorted starts and from the neighbouring charges' structures, and then in HSE06 (450 eV) from the best of those, at Γ. Spin–orbit coupling and zero-point motion are left out. Charged cells have Kumagai and Oba's correction, and vertical levels that of Gake et al., both in our own code, with the film's dielectric constants from perturbation theory in r²SCAN, at Γ in one to three of its cells.", "known_error": "In our tests, mostly on vacancies, H and main-group guests in oxides and nitrides, a site's thermodynamic level in HSE06 moved by 0.05 eV in VASP at the same structures (root mean square), by 0.2 in a cell four times as large, and by 0.2 with 60% more starts, which moved a mean of six sites by 0.1. Most hardly moved, and a few by 1 eV or more. Those starts moved HSE06's vertical levels by 0.4 eV, and formation energies in both HSE06 and r²SCAN by 0.2, apart from two sites in Si₃N₄. Where we compared them, HSE06's gaps of such cells lay from about 1.5 eV under measured ones (SiO₂ and AlN) to about 1 over (Nb₂O₅), so whether a level near an edge is in a real film's gap isn't settled.", "check_against_measurements": "In HSE06, eleven vertical levels in amorphous oxides were 0.9 eV from measured absorption, photoemission and detrapping energies (root mean square), which misses our bar of 0.6, though an absorption also has the attraction that these leave out. The error in a change was 1.2 eV, against 2.1 for predicting none. HSE06's thermodynamic levels in two silicate glasses failed against redox potentials in melts: under 80% of pairs were in order, and changes were worse than predicting none. A melt compensates each charge and these cells don't, and the errors follow the defect's charge, by about 1 eV for each unit.", "warnings": ["Where a relaxed state has an unpaired hole on the film's anions, its spin was only tried parallel to the 4f shell's."], "definitions": "A level is the Fermi level at which two relaxed charges are equal in energy, whatever barrier lies between them. A vertical level keeps the atoms of its first charge, and has no attraction between electron and hole. Each method's edges are its own highest filled and lowest empty levels of the same cell with nothing added. They can be tail states, and they and the film's own traps can lie on the miscoordinated atoms that a fast quench leaves. U is the level at which a charge gains an electron less that at which it loses one. It is given only at sites where every carrier is on or beside the defect, and the spin on the Yb changes in both steps with no bond between anions made or broken, so its mean needn't be the difference of the mean levels. A carrier counts as spread if under about half of it lies in a sphere of 15 atoms' volume. So small a cell can't hold a shallow, hydrogen-like state. A state with no unpaired electron is spin-restricted. Each method has its own state of each charge, which is the lowest that it found, except that one with a spread carrier has to be 0.7 eV lower to count, and one with a carrier trapped elsewhere 0.5 eV. Charges that weren't tried can be lower, as the film itself can trap further carriers. A bond is any contact within 0.45 Å of the covalent radii's sum that no third atom bridges at over 80°. Formation energies have the Fermi level at the method's own valence edge, and exchange atoms with fcc Yb and ω-Zr. They leave out what the glass itself gained, where undoing the defect shows a gain. If the Yb held all the change, its formal valence would be the charge plus 4. An atom's spin or share is that in its Voronoi cell.", "charges_tried": ["0", "−1", "−2"], "site": "1 of 6", "place_angstrom": [4.07, 1.07, 11.47], "bonds_of_the_Zr_that_was_there_in_r2scan": "O at 2.02, O at 2.03, O at 2.04, O at 2.05, O at 2.14 Å", "the_host_cells_atoms_by_number_of_bonds_in_r2scan": {"O": {"2": 1, "3": 48, "4": 23}, "Zr": {"5": 1, "6": 12, "7": 23}}, "structure_before_relaxing_made_from_the_r2scan_host": {"lattice_angstrom": [[10.781, -0.243, 0.271], [-0.239, 11.402, 0.036], [0.272, 0.034, 10.858]], "positions_angstrom": {"O1": [11.08, 0.84, 10.55], "O2": [0.97, 1.37, 7.25], "O3": [10.12, 6.13, 8.56], "O4": [5.57, 4.63, 1.1], "O5": [1.54, 9.35, 1.35], "O6": [9.0, 8.12, 9.72], "O7": [5.75, 11.24, 7.45], "O8": [2.54, 5.81, 5.42], "O9": [9.94, 6.13, 0.72], "O10": [10.01, 3.56, 1.99], "O11": [0.52, 10.02, 9.43], "O12": [8.1, 4.27, 5.64], "O13": [11.04, 8.69, 3.85], "O14": [5.45, 4.95, 3.89], "O15": [10.36, 9.97, 7.36], "O16": [4.99, 7.62, 0.93], "O17": [-0.52, 7.84, 6.15], "O18": [5.62, 1.86, 1.36], "O19": [8.41, 4.07, 10.84], "O20": [6.07, 11.73, 3.92], "O21": [2.15, 5.17, 8.2], "O22": [10.06, 2.67, 4.63], "O23": [7.68, 6.67, 6.72], "O24": [0.89, 3.88, 10.21], "O25": [4.41, 1.62, 6.08], "O26": [2.54, 5.73, 0.32], "O27": [3.29, 10.88, 4.7], "O28": [9.12, -0.2, 4.6], "O29": [1.23, 0.35, 2.14], "O30": [2.76, -0.11, 10.47], "O31": [3.28, 3.02, 0.6], "O32": [5.83, 7.79, 3.59], "O33": [5.27, 1.02, 9.83], "O34": [-0.43, 5.56, 4.37], "O35": [0.93, 6.89, 2.11], "O36": [8.14, 5.87, 2.97], "O37": [4.39, 6.22, 8.71], "O38": [1.71, 8.08, 8.19], "O39": [9.53, 9.22, 1.45], "O40": [6.79, 6.54, 9.44], "O41": [3.18, 8.34, 5.77], "O42": [7.19, 1.91, 5.92], "O43": [7.02, 2.24, 8.62], "O44": [8.09, 4.61, 8.17], "O45": [1.83, 4.36, 2.76], "O46": [7.95, 9.43, 6.35], "O47": [5.34, 3.95, 9.29], "O48": [3.11, 2.7, 8.68], "O49": [8.62, 0.52, 7.54], "O50": [9.14, 12.41, 2.06], "O51": [3.34, 8.42, 10.37], "O52": [5.46, 3.86, 6.73], "O53": [7.6, 7.27, 0.99], "O54": [1.35, 13.51, 4.16], "O55": [4.26, 8.84, 8.1], "O56": [7.71, 1.47, 0.09], "O57": [8.6, 8.17, 4.15], "O58": [2.2, 3.26, 6.22], "O59": [4.01, -0.4, 2.04], "O60": [6.9, -1.09, 1.78], "O61": [2.76, 11.06, 7.49], "O62": [4.19, 2.66, 3.62], "O63": [8.66, 10.75, 9.94], "O64": [9.89, 2.33, 8.91], "O65": [3.8, 6.16, 2.57], "O66": [6.35, 9.64, 9.93], "O67": [5.17, 6.74, 6.21], "O68": [7.3, 2.79, 3.3], "O69": [0.91, -0.24, 4.74], "O70": [3.38, 8.62, 3.16], "O71": [10.54, 3.9, 6.92], "O72": [5.75, 9.67, 5.21], "Zr73": [6.19, 6.28, 2.16], "Zr74": [4.95, 2.17, 7.93], "Zr75": [7.76, 9.18, 0.33], "Zr76": [7.16, 0.15, 9.12], "Zr77": [3.02, 6.83, 7.28], "Zr78": [8.75, 6.02, 10.06], "Zr79": [9.77, 7.43, 2.54], "Zr80": [0.27, 10.77, 0.55], "Zr81": [10.62, 0.96, 3.77], "Zr82": [2.57, 9.82, 9.11], "Zr83": [2.13, -1.22, 3.24], "Zr84": [5.73, 3.05, 4.8], "Zr85": [5.13, 9.99, 3.16], "Zr86": [10.4, 0.12, 8.64], "Zr87": [6.22, 5.5, 7.68], "Zr88": [3.86, 4.08, 2.33], "Zr89": [1.07, 3.33, 8.03], "Zr90": [9.64, 2.4, 0.26], "Zr91": [5.27, 7.92, 9.79], "Zr92": [7.38, -0.11, 5.74], "Zr93": [3.96, 6.89, 4.46], "Zr94": [7.01, 7.96, 5.35], "Zr95": [8.51, 2.8, 7.26], "Zr96": [2.76, 7.63, 1.37], "Zr97": [10.51, 8.19, 8.39], "Zr98": [3.4, 4.5, 9.7], "Zr99": [1.14, 4.1, 4.72], "Zr100": [0.68, 5.1, 1.08], "Zr101": [4.12, 10.05, 6.43], "Zr102": [8.82, 4.11, 3.72], "Zr103": [6.63, 3.13, 10.69], "Zr104": [2.4, 1.22, 5.74], "Zr105": [7.3, 1.0, 2.21], "Zr106": [9.49, 5.68, 6.56], "Zr107": [9.9, 9.42, 5.4], "Yb108": [4.07, 1.07, 11.47]}}, "gap_in_hse06_ev": 5.28, "gap_in_r2scan_ev": 4.11, "levels": [{"charges": "0/−1", "above_valence_edge_in_hse06_ev": 1.09, "below_conduction_edge_in_hse06_ev": 4.19, "above_valence_edge_in_r2scan_ev": 0.46, "notes_on_hse06": ["Here a carrier lies mainly on the film's atoms beyond the defect's first neighbours at charge 0, in a trap that the film has anyway or that the defect made."]}, {"charges": "−1/−2", "above_valence_edge_in_hse06_ev": 4.68, "below_conduction_edge_in_hse06_ev": 0.6, "above_valence_edge_in_r2scan_ev": 3.23}], "vertical_levels": [{"from_charge": "−1", "to_charge": "−2", "above_valence_edge_in_hse06_ev": 5.54, "below_conduction_edge_in_hse06_ev": -0.26, "notes_on_hse06": ["Here it lies within the conduction band."]}, {"from_charge": "−2", "to_charge": "−1", "above_valence_edge_in_hse06_ev": 3.69, "below_conduction_edge_in_hse06_ev": 1.59}], "states_in_hse06": [{"charge": "0", "unpaired_electrons": 2, "carriers": "some trapped elsewhere in the film", "lowest_of_the_charges_tried_at_fermi_levels": "below 1.09 eV", "formation_energy_in_r2scan_ev": 2.89, "bonds_of_the_added_Yb": "O at 2.14, O at 2.16, O at 2.18, O at 2.18, O at 2.22, O at 2.98 Å", "atoms_with_most_spin": [{"atom": "Yb108", "spin": 0.99}, {"atom": "O5", "spin": 0.79, "from_the_added_atom_angstrom": 3.8, "bonds": "Zr at 2.21, Zr at 2.24, Zr at 2.25 Å"}], "other_minima": [{"uncorrected_energy_over_this_in_hse06_ev": 0.66, "unpaired_electrons": 2, "carriers": "on or beside the defect"}], "unpaired_electrons_tried_in_either_method": [2], "starts": {"HSE06": 3, "r²SCAN": 9}, "largest_force_ev_per_angstrom": 0.028, "relaxed_positions_of_atoms_that_moved_over_0.15_angstrom": {"O13": [11.04, 8.77, 3.7], "O30": [2.61, -0.28, 10.6], "O59": [3.97, -0.53, 2.16], "Zr80": [0.14, 10.91, 0.53]}}, {"charge": "−1", "unpaired_electrons": 1, "carriers": "on or beside the defect", "lowest_of_the_charges_tried_at_fermi_levels": "above 1.09 eV and below 4.68 eV", "formation_energy_in_r2scan_ev": 3.35, "correction_included_in_hse06_ev": 0.02, "bonds_of_the_added_Yb": "O at 2.13, O at 2.15, O at 2.17, O at 2.19, O at 2.23 Å", "atoms_with_most_spin": [{"atom": "Yb108", "spin": 0.99}], "unpaired_electrons_tried_in_either_method": [1], "starts": {"HSE06": 1, "r²SCAN": 10}, "largest_force_ev_per_angstrom": 0.018, "relaxed_positions_of_atoms_that_moved_over_0.15_angstrom": {"O31": [3.31, 3.19, 0.58]}}, {"charge": "−2", "unpaired_electrons": 0, "carriers": "on or beside the defect", "lowest_of_the_charges_tried_at_fermi_levels": "above 4.68 eV", "formation_energy_in_r2scan_ev": 6.58, "correction_included_in_hse06_ev": 0.22, "bonds_of_the_added_Yb": "O at 2.20, O at 2.24, O at 2.29, O at 2.33, O at 2.35, O at 2.95 Å", "unpaired_electrons_tried_in_either_method": [0], "starts": {"HSE06": 1, "r²SCAN": 9}, "largest_force_ev_per_angstrom": 0.037, "relaxed_positions_of_atoms_that_moved_over_0.15_angstrom": {"O18": [5.68, 2.02, 1.43], "O26": [2.42, 5.89, 0.22], "O30": [2.64, -0.25, 10.41], "O31": [3.29, 3.36, 0.57], "O33": [5.36, 1.13, 9.76], "O59": [3.97, -0.57, 2.18], "Yb108": [3.91, 1.13, 11.58]}}]}